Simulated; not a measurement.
{"formula": "LiOsF6", "space_group": "R-3", "property": "electronic permittivity and Born charges", "method": {"name": "HSE06 perturbation theory, with the ions held, on the structure from r²SCAN, in its magnetic order and averaged over that order's domains", "program": "dft", "known_error": "In our tests of HSE06 on 15 magnetic insulators, beside four in which it gave no value or didn't finish, the electronic permittivity was typically 6% from the measured one, and no crystal's mean error was much over 10%, except in two compounds of Eu, whose values were 20 and 51% too high, but no tested crystal had a moment on a 4d or 5d metal."}, "notes": ["The indices and the reflectance, at normal incidence, hold well below the gap and above the vibrations, and the polarisability is by Clausius and Mossotti's relation. A single permittivity is a mean over directions, and the single index and the reflectance follow from the mean electronic permittivity. The principal indices are listed lowest first, and the birefringence is their spread.", "Tensors have x along a and y in the plane of a and b, and a Born tensor is that of the atom at its site's listed position, with a row for each direction of the field.", "The structure's stability wasn't tested in HSE06.", "The values leave out spin–orbit coupling.", "The remaining notes are on the crystal's structure and ground state.", "With spin–orbit coupling a gap in r²SCAN is usually too narrow, so it needn't be nearer the real one than the gap without.", "The magnetic orders were compared without spin–orbit coupling, which is strong on Os, and can change which is lowest.", "r²SCAN can choose the wrong magnetic order, or give one to a crystal that really has none."], "caution": "The crystal's structure or ground state is in some doubt; see the notes after the results.", "values": {"electronic_permittivity": 2.33, "refractive_index": 1.53, "principal_refractive_indices": [1.524, 1.527, 1.527], "birefringence": 0.003, "reflectance_below_the_gap": 0.043, "electronic_polarisability_Å3_per_formula_unit": 7.33, "electronic_permittivity_tensor": [[2.33, 0, 0], [0, 2.33, 0], [0, 0, 2.32]], "born_charges_e": [{"site": "Li", "mean": 1.36, "tensor": [[1.31, -0.26, 0], [0.26, 1.31, 0], [0, 0, 1.47]]}, {"site": "Os", "mean": 4.53, "tensor": [[4.59, 0.13, 0], [-0.13, 4.59, 0], [0, 0, 4.42]]}, {"site": "F", "mean": -0.98, "tensor": [[-0.91, -0.45, 0.48], [-0.49, -1.06, 0.55], [0.47, 0.52, -0.98]]}]}, "structure": {"cell": {"a": 5.052, "c": 13.583}, "sites": [["Li", "3a", 0, 0, 0], ["Os", "3b", 0, 0, 0.5], ["F", "18f", 0.0117, 0.3822, 0.2471]], "relaxed_in": "r²SCAN", "starting_structure": "a calculated one from the Materials Project"}, "ground_state": {"method": "r²SCAN", "program": "dft", "energy_above_hull_meV_per_atom": 0, "magnetic_order": "antiferromagnetic"}, "notes_on_the_results": {"notes": ["The remaining notes are on the crystal's structure and ground state.", "Without a U, the gap in r²SCAN of a compound with moments on an open d shell can be several times too narrow."]}, "run_times": {"this_property": ["HSE06 single point (16 atoms, 24 k-points, spin-polarised): 22 s on 16 vCPUs (AMD EPYC).", "HSE06 DFPT permittivity and Born charges with their ground state (16 atoms, 24 k-points, further k-points of its own for the field's response, spin-polarised): 3.6 min on 16 vCPUs (AMD EPYC).", "Together these used 63 vCPU-minutes."]}}